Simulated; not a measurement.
{"formula": "TaW7", "space_group": "P4/mmm", "property": "shifts of the vibrations at Γ with pressure", "method": {"name": "harmonic modes at Γ, from force constants by perturbation theory in r²SCAN, in cells with 2% less and more volume, with the shape and atoms relaxed", "program": "The DFT code, with our own scripts for the modes and their slopes", "known_error": "In our only test on a metal, Sb, the slope was nearly twice the measured one, while in 14 insulators without moments, half of 62 measured slopes, all under 10 cm⁻¹ per GPa, were met within 0.4."}, "notes": ["A Grüneisen parameter is −d ln ν/d ln V, and a slope is that times the frequency over the bulk modulus, both at zero pressure and 0 K.", "In our tests, two codes' Grüneisen parameters differed by up to 0.15 for lines above 170 cm⁻¹, and mostly by up to 0.4 for those from 90 to 150, and none under 90 was compared. For a line near 90 cm⁻¹ that pressure softens fast, they were −5.9 and −4.4.", "In our tests on 20 non-magnetic metals in r²SCAN, 1.5 times the k-points along each axis changed the highest line's Grüneisen parameter by 3% or less in 18, and by 10 and 14% in the other two.", "The k-points can move a metal's low modes far: in our tests a denser mesh raised one by half in one metal, and made a large imaginary one real in another.", "The values leave out spin–orbit coupling."], "caution": "Some of these results are doubtful; see the notes after them.", "structure": {"cell": {"a": 4.498, "c": 6.374}, "sites": [["Ta", "1a", 0, 0, 0], ["W", "1b", 0, 0, 0.5], ["W", "1c", 0.5, 0.5, 0], ["W", "1d", 0.5, 0.5, 0.5], ["W", "4i", 0, 0.5, 0.2524]], "relaxed_in": "r²SCAN", "starting_structure": "a calculated one from the Open Quantum Materials Database"}, "values": {"highest_mode_slope_cm-1_per_GPa": 1.5, "highest_mode_gruneisen_parameter": 2.1, "least_gruneisen_parameter_of_modes_from_50_cm-1": 0.9, "modes": [{"frequency_cm-1": 131, "symmetry": "Eu", "allowed_in": "infrared", "gruneisen_parameter": 1.9, "slope_cm-1_per_GPa": 0.8, "kinetic_energy_and_motion": "W 77%, Ta 23%"}, {"frequency_cm-1": 135, "symmetry": "Eg", "allowed_in": "Raman", "gruneisen_parameter": 1.9, "slope_cm-1_per_GPa": 0.8, "kinetic_energy_and_motion": "W 100%"}, {"frequency_cm-1": 143, "symmetry": "A2u", "allowed_in": "infrared", "gruneisen_parameter": 2.0, "slope_cm-1_per_GPa": 0.9, "kinetic_energy_and_motion": "W 80%, Ta 20%"}, {"frequency_cm-1": 146, "symmetry": "B2u", "allowed_in": "neither Raman nor infrared", "gruneisen_parameter": 2.0, "slope_cm-1_per_GPa": 0.9, "kinetic_energy_and_motion": "W 100%"}, {"frequency_cm-1": 154, "symmetry": "Eu", "allowed_in": "infrared", "gruneisen_parameter": 0.9, "slope_cm-1_per_GPa": 0.5, "kinetic_energy_and_motion": "W 89%"}, {"frequency_cm-1": 178, "symmetry": "A2u", "allowed_in": "infrared", "gruneisen_parameter": 1.61, "slope_cm-1_per_GPa": 0.9, "kinetic_energy_and_motion": "W 87%"}, {"frequency_cm-1": 178, "symmetry": "B1g", "allowed_in": "Raman", "gruneisen_parameter": 1.62, "slope_cm-1_per_GPa": 0.9, "kinetic_energy_and_motion": "W 100%"}, {"frequency_cm-1": 179, "symmetry": "Eu", "allowed_in": "infrared", "gruneisen_parameter": 1.65, "slope_cm-1_per_GPa": 1.0, "kinetic_energy_and_motion": "W 80%, Ta 20%"}, {"frequency_cm-1": 181, "symmetry": "Eg", "allowed_in": "Raman", "gruneisen_parameter": 1.54, "slope_cm-1_per_GPa": 0.9, "kinetic_energy_and_motion": "W 100%"}, {"frequency_cm-1": 197, "symmetry": "Eu", "allowed_in": "infrared", "gruneisen_parameter": 1.88, "slope_cm-1_per_GPa": 1.2, "kinetic_energy_and_motion": "W 88%"}, {"frequency_cm-1": 201, "symmetry": "A2u", "allowed_in": "infrared", "gruneisen_parameter": 1.77, "slope_cm-1_per_GPa": 1.2, "kinetic_energy_and_motion": "W 78%, Ta 22%"}, {"frequency_cm-1": 202, "symmetry": "A1g", "allowed_in": "Raman", "gruneisen_parameter": 1.4, "slope_cm-1_per_GPa": 0.9, "kinetic_energy_and_motion": "W 100%"}, {"frequency_cm-1": 206, "symmetry": "A2u", "allowed_in": "infrared", "gruneisen_parameter": 1.41, "slope_cm-1_per_GPa": 0.9, "kinetic_energy_and_motion": "W 68%, Ta 32%"}, {"frequency_cm-1": 224, "symmetry": "Eu", "allowed_in": "infrared", "gruneisen_parameter": 2.1, "slope_cm-1_per_GPa": 1.5, "kinetic_energy_and_motion": "W 78%, Ta 22%"}], "bulk_modulus_GPa": 307, "percent_change_of_axes_for_1_percent_of_volume": {"a": 0.33, "c": 0.34}}, "ground_state": {"method": "r²SCAN", "program": "dft", "energy_above_hull_meV_per_atom": 2, "magnetic_order": "none"}, "notes_on_the_results": {"notes": ["If it's really a metal, free electrons largely hide the infrared lines.", "A separate calculation of its harmonic spectrum, by frozen waves, found no imaginary mode at its own wavevectors."]}, "run_times": {"this_property": ["r²SCAN relaxation in a fixed cell, 5 runs (8 atoms, 640 k-points): from 8 s to 10 s (both of those: 1 step) on 16 vCPUs (AMD EPYC), summing to 46 s.", "r²SCAN DFPT Γ-point phonons with their ground state, 3 runs (8 atoms, 640 k-points): 6.4 to 6.7 min each on 16 vCPUs (AMD EPYC), summing to 20 min.", "Together these used 5.5 vCPU-hours."]}}